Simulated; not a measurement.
{"formula": "C14H12CdN4O5S2", "space_group": "C2/c", "property": "spin–orbit splittings at the band edges", "method": {"name": "r²SCAN with spin–orbit coupling", "program": "dft", "known_error": "In our tests on 11 semiconductors with no atom heavier than tellurium, r²SCAN's split-off energies were typically 5% under the measured ones (in Carrier and Wei, arXiv:cond-mat/0403409), while its gaps are usually too narrow, and its spin splittings have had only one test against measurement (Sakano et al., arXiv:1205.3005)."}, "notes": ["The bands, and so the gap, were made self-consistent with spin–orbit coupling, with no atom moved.", "The crystal has an inversion, which with time reversal keeps every level twofold, so no band's spins are split.", "Coordinates of k are in the reciprocal axes of the conventional cell.", "The remaining notes are on the crystal's structure and ground state.", "The gap in r²SCAN+rVV10 is typically 20 to 30% too narrow, by our tests."], "values": {"r²SCAN_gap_without_the_coupling_eV": 2.5, "r²SCAN_gap_with_the_coupling_eV": 2.48, "valence_top_at": "zone-boundary point k = (0.5, 0.5, −0.5)", "conduction_bottom_at": "near k = (0.67, 0, −0.42)", "valence_spin_splitting_meV": 0, "valence_spin_splitting_coefficient_α_eV_Å": 0, "conduction_spin_splitting_meV": 0, "conduction_spin_splitting_coefficient_α_eV_Å": 0}, "structure": {"cell": {"a": 24.252, "b": 9.835, "c": 7.176, "beta": 91.37}, "sites": [["Cd", "4c", 0.25, 0.25, 0], ["C", "8f", 0.0497, 0.1304, 0.3923], ["C", "8f", 0.0718, 0.3723, 0.3329], ["C", "8f", 0.0859, 0.2355, 0.3157], ["C", "8f", 0.1071, 0.4697, 0.2646], ["C", "8f", 0.1346, 0.2017, 0.2268], ["C", "8f", 0.1549, 0.4276, 0.1796], ["C", "8f", 0.2175, 0.0767, 0.6116], ["O", "4e", 0, 0.6389, 0.25], ["O", "8f", 0.0078, 0.1601, 0.4788], ["O", "8f", 0.0642, 0.0041, 0.3611], ["N", "8f", 0.1681, 0.2962, 0.1593], ["N", "8f", 0.2396, 0.0226, 0.0619], ["H", "8f", 0.0031, 0.2997, 0.6449], ["H", "8f", 0.0338, 0.4023, 0.3974], ["H", "8f", 0.0372, 0.0573, 0.923], ["H", "8f", 0.0969, 0.4235, 0.7742], ["H", "8f", 0.1469, 0.0966, 0.2103], ["H", "8f", 0.1837, 0.5, 0.1229], ["S", "8f", 0.1866, 0.2141, 0.6813]], "relaxed_in": "r²SCAN+rVV10", "starting_structure": "a measured one from the Crystallography Open Database"}, "ground_state": {"method": "r²SCAN+rVV10", "program": "dft", "energy_above_hull_meV_per_atom": 228, "magnetic_order": "none"}, "notes_on_the_results": {"notes": ["Without the coupling, neither edge is a threefold level that lies clear of the other bands, so no split-off energy is given.", "The remaining notes are on the crystal's structure and ground state.", "Its volume ends 6% smaller than in the measured structure from which it began. The calculation leaves out thermal and zero-point expansion."]}, "run_times": {"this_property": ["r²SCAN single point, 2 runs (76 atoms): 10 s (12 k-points) and 21 s (48 k-points) on 16 vCPUs (AMD EPYC).", "r²SCAN single point with band energies, 2 runs (76 atoms, 12 k-points): 23 s (bands at 35 k-points) and 36 s (bands at 60 k-points) on 16 vCPUs (AMD EPYC).", "r²SCAN+SOC single point with band energies (76 atoms, 12 k-points, with a search for the band edges over many further k-points): 41 s on 16 vCPUs (AMD EPYC).", "Together these used 35 vCPU-minutes."]}}